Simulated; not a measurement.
{"title": "HCl turning OH into H₂O, on amorphous InGaZnO₄ with 6.9 OH per nm², with its Cl going to In", "sort": "an anion's removal by an acid", "process": "chemical etching, by neutral molecules or atoms in a vacuum, with no ions, light or solvent", "equation": "*In + *OH + HCl(g) → *In–Cl + H₂O(g)", "notation": "A star marks an atom that is bound to the rest of the solid, a dot a dangling bond, and (g) one molecule or atom in the gas.", "surface": "amorphous InGaZnO₄ with 6.9 OH per nm².", "molecules": ["HCl, hydrogen chloride"], "series": [{"series": "A molecule parts over two of the surface's atoms (the proton's relay: none; the surface: amorphous InGaZnO₄ with 6.9 OH per nm²; the atoms to which its halves are drawn: In and OH)", "what_changes": "the etchant", "here": "HCl"}, {"series": "A molecule parts over two of the surface's atoms (the etchant: HCl; the surface: amorphous InGaZnO₄ with 6.9 OH per nm²; the atoms to which its halves are drawn: In and OH)", "what_changes": "the proton's relay", "here": "none"}, {"series": "A molecule parts over two of the surface's atoms (the etchant: HCl; the proton's relay: none; the atoms to which its halves are drawn: a cation and OH)", "what_changes": "the surface and its site", "here": "amorphous InGaZnO₄ with 6.9 OH per nm²; In and OH"}], "method": {"slab": "The slab was cut from a glass that the learned potential PET-MAD-S 1.6 quenched from the melt, and that r²SCAN+rVV10 relaxed to zero stress. Its lower part is held, and carries three split water molecules. That potential placed the water, and annealed the slab, and r²SCAN+rVV10 then chose among several forms. For this record DFT relaxed all but the 49 held atoms of the slab's 105 (Ga₁₂In₁₂Zn₁₂H₁₄O₅₅), in a periodic cell of 10.83 by 10.76 Å at 88° (1.16 nm²) that is 27.5 Å high.", "dft": "Plane-wave PAW DFT, with a cutoff of 540 eV (around which the plane waves fade out), the Γ point alone, Gaussian smearing of 0.01 eV and a dipole correction. Each gas is one molecule in a box, at the same cutoff. Structures were converged on r²SCAN+rVV10's own forces, to 0.03 eV/Å unless a doubt says otherwise, by our optimiser, in which a learned potential only chooses the next point. Each energy is then a single point with a search for lower electronic states, magnetic ones included. The values in HSE06-D3(BJ), rev-vdW-DF2, RPBE and ωB97M-V are such single points on r²SCAN+rVV10's structures, and not those methods' own minima or saddles. RPBE has no dispersion term, so can put a state that dispersion binds, as it does a large adsorbed molecule, far too high.", "search": "Paths were searched with the potential PET-MAD (PET-MAD-S 1.6, learned from r²SCAN without spin), with D3(BJ) added. From 3 choices of reacting atoms it relaxed 163 poses with the bonds half made, tried to climb from 24 of them to saddles, and drove the bonds from 16 other starts, and found 25 paths, repeats included. One of the lowest paths was then tried in DFT. A lower path, or another reaction altogether, may exist. Any barrier between the gas and the path's start wasn't searched for in DFT. Beside those counts, a second search from 36 new starts, with another learned potential, offered DFT two further paths. The lowest product was also sought by a second search, from new starts.", "zero_point_terms": "They are harmonic, from the vibrations of 16 atoms at and around the reacting bonds, with all the others held.", "warnings": "The optimiser's points go through the program's interface for dynamics, which can warn of a trajectory's energy whenever the search jumps to an unrelated structure. A real change of electronic state at a given structure shows against its single point, and is then listed as a doubt."}, "known_errors": ["This sort of step hasn't been checked against measurements. Where 17 saddles from the same search were set against experiments, mostly for small molecules on silicon and metals, r²SCAN+rVV10's energy from the gas was off by 0.38 eV on average (70% of their mean size), and too low in 16.", "In a random 44 steps with a whole barrier, a harder search from another seed moved that by a mean 0.04 eV (3%), and lowered no highest saddle by over 0.05 eV, but in two it found only a barrier 0.3 or 0.5 eV (5 or 48%) higher. Of eight with a partial or stray path, it lowered one by 1.05 eV (75% of those barriers' mean). Of 11 with no barrier, it gave a saddle in one. ", "Energies are electronic ones, extrapolated to no smearing, with no zero-point, thermal or entropy terms and no spin–orbit coupling. They hold for this slab and coverage, and the slab's size wasn't varied for this case."], "doubts": ["This is one patch of 1.2 nm² of one glass, whose sites differ from each other and from other patches'."], "reacting_bonds": {"mechanism_searched": "The molecule's Cl goes to In. Its H goes to OH, which leaves as H₂O.", "site_and_mechanism": "over two bonded atoms", "bonds_to_form": ["In63–Cl106", "O100–H107"], "bonds_to_break": ["Cl106–H107"], "bonds_free_to_break_or_stay": ["O100–In63", "O100–Zn75"]}, "outcome": "No barrier was found along this path. DFT followed it downhill to the reacted state. It starts 0.22 eV below the reactants apart, with the gas's nearest atom 2.5 Å from one of the surface's. That took a rough scan of the bonds' lengths out of a shallow minimum, which rose by no more than 0.01 eV. The gas can also stay whole, as the adsorbed complex, and the barrier from that is unknown. The step's largest rise is from the path's end to the products apart.", "values": [{"quantity": "barrier from the path's start to its end", "definition": "No saddle was found, in r²SCAN+rVV10. The other methods didn't test that.", "eV": {"r²SCAN+rVV10": 0.0}}, {"quantity": "largest rise", "definition": "Each method's own largest rise from one state to a later one, between the reactants and the products, among the states that it calculated. In r²SCAN+rVV10 it's from the path's end to the products apart.", "eV": {"r²SCAN+rVV10": 0.48, "HSE06-D3(BJ)": 0.43, "rev-vdW-DF2": 0.45, "RPBE": 0.26, "ωB97M-V": 0.4}, "agreement": "The slab's 4 methods with dispersion span 0.08 eV, or 17% of r²SCAN+rVV10's value.", "zero_point_term_to_add_eV": {"r²SCAN+rVV10": -0.13}}, {"quantity": "adsorption energy", "definition": "The energy of the adsorbed complex less that of the reactants apart. It's negative where the gas binds, before it reacts. Only places near the reacting sites were searched.", "eV": {"r²SCAN+rVV10": -0.48, "HSE06-D3(BJ)": -0.47, "rev-vdW-DF2": -0.43, "RPBE": -0.03, "ωB97M-V": -0.38}, "agreement": "The slab's 4 methods with dispersion agree on the sign, and span 0.10 eV, or 21% of r²SCAN+rVV10's value.", "zero_point_term_to_add_eV": {"r²SCAN+rVV10": 0.06}}, {"quantity": "reaction energy", "definition": "The energy of the products apart less that of the reactants apart. It's negative where the step releases energy. The surface after was relaxed from this path's end, and may not be in its lowest form.", "eV": {"r²SCAN+rVV10": -1.05, "HSE06-D3(BJ)": -1.16, "rev-vdW-DF2": -0.97, "RPBE": -0.91, "ωB97M-V": -1.07}, "agreement": "The slab's 4 methods with dispersion agree on the sign, and span 0.19 eV, or 18% of r²SCAN+rVV10's value. RPBE, without dispersion, has the same sign as r²SCAN+rVV10.", "zero_point_term_to_add_eV": {"r²SCAN+rVV10": 0.05}}, {"quantity": "reaction energy before anything leaves", "definition": "The energy of the path's end less that of the reactants apart.", "eV": {"r²SCAN+rVV10": -1.53, "HSE06-D3(BJ)": -1.59, "rev-vdW-DF2": -1.42, "RPBE": -1.17, "ωB97M-V": -1.48}, "agreement": "The slab's 4 methods with dispersion agree on the sign, and span 0.17 eV, or 11% of r²SCAN+rVV10's value. RPBE, without dispersion, has the same sign as r²SCAN+rVV10.", "zero_point_term_to_add_eV": {"r²SCAN+rVV10": 0.18}}, {"quantity": "desorption energy of what leaves", "definition": "The energy of the products apart less that of the path's end. It includes the surface's relaxation afterwards, and no barrier to it was searched for.", "eV": {"r²SCAN+rVV10": 0.48, "HSE06-D3(BJ)": 0.43, "rev-vdW-DF2": 0.45, "RPBE": 0.26, "ωB97M-V": 0.4}, "agreement": "The slab's 4 methods with dispersion agree on the sign, and span 0.08 eV, or 17% of r²SCAN+rVV10's value. RPBE, without dispersion, has the same sign as r²SCAN+rVV10.", "zero_point_term_to_add_eV": {"r²SCAN+rVV10": -0.13}}], "notes": ["A separate search over sites and conformers found no product of this equation alone that lies more than 0.05 eV below this path's."], "states": {"about": "All of these are r²SCAN+rVV10's, unless a key names another method. An atom's number is its place in the cell, and a bonded neighbour is any atom within about 1.3 times the sum of the covalent radii, which at a saddle can be a mere contact. Energies count from the surface before the step, with any arriving gas far away. Stiff vibrations are the harmonic ones above 1300 cm⁻¹, of the atoms around the reacting bonds alone. A slab's gap and edges are those of the whole thin slab at its k-points, surface states and underside included, so they aren't the material's own. Where a molecule has no bound empty level, its LUMO is a state of its box. The dipole is the whole cell's, and is positive where its positive end is on top.", "in_order": [{"state": "the surface before the step", "is": "a minimum", "lengths_Å": {"O100–In63": 2.1, "O100–Zn75": 2.16}, "stiff_vibrations_per_cm": [3724, 3796, 3802, 3837], "bonded_neighbours_Å": {"In63": "O68 2.05, O100 2.10, O82 2.11, O76 2.21, O72 2.23", "Zn75": "O68 1.94, O61 1.98, O80 2.06, O100 2.16, O49 2.19", "O100": "H101 0.97, In63 2.10, Zn75 2.16"}, "bader_charges_e": {"In63": 1.98, "Zn75": 1.35, "O100": -1.25}, "gap_eV": {"r²SCAN+rVV10": 1.91, "HSE06-D3(BJ)": 3.06}, "band_edges_from_the_vacuum_eV": {"r²SCAN+rVV10": {"highest_filled": -5.87, "lowest_empty": -3.96}, "HSE06-D3(BJ)": {"highest_filled": -6.7, "lowest_empty": -3.64}}, "dipole_e_Å": -0.32}, {"state": "the arriving gas", "is": "a molecule of HCl", "lengths_Å": {"Cl106–H107": 1.28}, "stiff_vibrations_per_cm": [2974], "bonded_neighbours_Å": {"Cl106": "H107 1.28", "H107": "Cl106 1.28"}, "bader_charges_e": {"Cl106": -0.29, "H107": 0.29}, "homo_lumo_gap_eV": {"r²SCAN+rVV10": 7.77, "HSE06-D3(BJ)": 8.29}}, {"state": "the adsorbed complex", "is": "a minimum off the path, the lowest that was found with the gas whole, which may lie at another site", "energy_eV": -0.48, "lengths_Å": {"Cl106–H107": 1.33, "H107–O82": 1.67, "Cl106–H105": 2.29}, "stiff_vibrations_per_cm": [2248, 3619, 3738, 3797, 3809], "bonded_neighbours_Å": {"O82": "H96 0.96, Ga84 2.01, In63 2.16", "H105": "O76 0.97", "Cl106": "H107 1.33", "H107": "Cl106 1.33"}, "bader_charges_e": {"O82": -1.24, "H105": 0.61, "Cl106": -0.44, "H107": 0.4, "sum over the atoms from the gas": -0.03}, "gap_eV": {"r²SCAN+rVV10": 1.93, "HSE06-D3(BJ)": 3.08}, "dipole_e_Å": -0.46}, {"state": "the path's start", "is": "no minimum, but the point from which DFT's free relaxation began, as the potential's search placed it", "energy_eV": -0.22, "lengths_Å": {"In63–Cl106": 4.38, "O100–H107": 2.51, "Cl106–H107": 1.29, "O100–In63": 2.1, "O100–Zn75": 2.33}}, {"state": "the path's end", "is": "a minimum", "energy_eV": -1.53, "lengths_Å": {"In63–Cl106": 2.57, "O100–H107": 0.97, "Cl106–H107": 2.3, "O100–In63": 2.36, "O100–Zn75": 3.84}, "stiff_vibrations_per_cm": [1652, 3356, 3649, 3682, 3722, 3833], "bonded_neighbours_Å": {"In63": "O68 2.03, O82 2.10, O76 2.21, O72 2.35, O100 2.36, Cl106 2.57", "Zn75": "O68 1.87, O61 1.94, O80 2.03, O49 2.03", "O100": "H107 0.97, H101 0.99, In63 2.36", "Cl106": "In63 2.57", "H107": "O100 0.97"}, "bader_charges_e": {"In63": 1.96, "Zn75": 1.32, "O100": -1.23, "Cl106": -0.72, "H107": 0.6}, "gap_eV": {"r²SCAN+rVV10": 2.2, "HSE06-D3(BJ)": 3.33}, "dipole_e_Å": -0.69, "other_bonds_since_the_reactants": "Ga51–O68 parted"}, {"state": "the surface after the step", "is": "a minimum", "lengths_Å": {"In63–Cl106": 2.44}, "stiff_vibrations_per_cm": [3777, 3802, 3832], "bonded_neighbours_Å": {"In63": "O68 2.04, O82 2.11, O76 2.18, O72 2.21, Cl106 2.44", "Zn75": "O68 1.90, O61 1.96, O80 2.00, O49 2.05", "Cl106": "In63 2.44"}, "bader_charges_e": {"In63": 1.93, "Zn75": 1.33, "Cl106": -0.67}, "gap_eV": {"r²SCAN+rVV10": 2.2, "HSE06-D3(BJ)": 3.33}, "band_edges_from_the_vacuum_eV": {"r²SCAN+rVV10": {"highest_filled": -6.5, "lowest_empty": -4.29}, "HSE06-D3(BJ)": {"highest_filled": -7.31, "lowest_empty": -3.98}}, "dipole_e_Å": -0.55}, {"state": "the leaving gas", "is": "a molecule of H₂O", "lengths_Å": {"O100–H107": 0.96}, "stiff_vibrations_per_cm": [1642, 3812, 3914], "bonded_neighbours_Å": {"O100": "H101 0.96, H107 0.96", "H107": "O100 0.96"}, "bader_charges_e": {"O100": -1.13, "H107": 0.57}, "homo_lumo_gap_eV": {"r²SCAN+rVV10": 7.22, "HSE06-D3(BJ)": 7.97}}]}, "structures": {"about": "Positions in Å of the reacting groups and the atoms that hold them, with the vacuum along +z. The minima and saddles are r²SCAN+rVV10's. The slab is periodic in its plane, so two bonded atoms may be printed a cell apart.", "the path's start": "O49 2.72 -0.63 13.32; O61 2.61 -2.03 15.75; In63 1.56 2.60 16.13; O68 1.63 1.34 14.50; O72 0.98 4.07 14.55; Zn75 1.59 -0.45 15.19; O76 3.67 3.18 16.29; O80 -0.33 -1.12 14.83; O82 0.99 4.32 17.19; O100 1.48 0.78 17.17; H101 0.62 0.52 17.53; Cl106 2.34 2.35 20.43; H107 2.19 1.52 19.46", "the path's end": "O49 2.67 -0.58 13.32; O61 2.54 -2.06 15.73; In63 1.79 2.64 16.32; O68 1.45 1.28 14.85; O72 1.03 4.04 14.58; Zn75 1.51 -0.59 14.99; O76 3.74 3.68 16.23; O80 -0.42 -1.17 14.82; O82 0.99 4.36 17.22; O100 0.41 1.62 17.94; H101 -0.19 0.88 17.68; Cl106 3.30 1.07 17.69; H107 1.12 1.18 18.42"}, "run_times": ["search for the step's paths with the learned potential PET-MAD and D3(BJ) (107 atoms): 3,421 s on 16 vCPUs (AMD EPYC).", "starts for a second search with the learned potential PET-MAD and D3(BJ) (107 atoms): 350 s on 8 vCPUs (AMD EPYC).", "searches for saddles and their ends with a learned potential, and not DFT (107 atoms): 131 s on one shared H100.", "single points on a second search's paths with the learned potential PET-MAD and D3(BJ) (107 atoms): 148 s on 4 vCPUs (AMD EPYC).", "r²SCAN+rVV10 relaxation, with the learned potential PET-MAD choosing the steps, 9 runs (104 to 107 atoms): 43 to 142 s each on 16 vCPUs (AMD EPYC).", "r²SCAN+rVV10 single point, with a search for lower electronic states, 11 runs (104 to 107 atoms): 48 to 72 s each on 16 vCPUs (AMD EPYC).", "r²SCAN+rVV10 relaxation of a molecule in the DFT code, with the learned potential PET-MAD choosing the steps, 2 runs (2 to 3 atoms): 11 to 21 s each on 8 vCPUs (AMD EPYC).", "r²SCAN+rVV10 single point of a molecule in the DFT code, with a search for lower electronic states, 2 runs (2 to 3 atoms): 15 to 23 s each on 8 vCPUs (AMD EPYC).", "r²SCAN+rVV10 search for saddles and their ends in the DFT code, with the learned potential PET-MAD choosing the steps (107 atoms): 286 s on 16 vCPUs (AMD EPYC).", "search for the lowest product with the learned potential PET-MAD and D3(BJ) (107 atoms): 361 s on 16 vCPUs (AMD EPYC).", "first guesses at the step's saddles with the learned potential PET-MAD and D3(BJ) (107 atoms): 260 s on 16 vCPUs (Intel Xeon).", "relaxations with a learned potential, and not DFT (104 atoms): 31 s on one shared H100.", "checks of the proposed structures with the learned potential PET-MAD and D3(BJ) (107 atoms): 55 s on 8 vCPUs (AMD EPYC).", "relaxations with the learned potential PET-MAD and D3(BJ) (104 atoms): 64 s on 8 vCPUs (AMD EPYC).", "rev-vdW-DF2 single point of a molecule in the DFT code, with a search for lower electronic states, 2 runs (2 to 3 atoms): 12 to 19 s each on 8 vCPUs (AMD EPYC).", "RPBE single point of a molecule in the DFT code, with a search for lower electronic states, 2 runs (2 to 3 atoms): 6 to 11 s each on 8 vCPUs (AMD EPYC).", "HSE06-D3(BJ) single point of a molecule in the DFT code, with a search for lower electronic states, 2 runs (2 to 3 atoms): 14 to 20 s each on 8 vCPUs (AMD EPYC).", "ωB97M-V single point of a molecule in the DFT code, with a search for lower electronic states, 2 runs (2 to 3 atoms): 33 to 58 s each on 8 vCPUs (AMD EPYC).", "rev-vdW-DF2 single point, with a search for lower electronic states (105 atoms): 46 s on 16 vCPUs (AMD EPYC).", "RPBE single point, with a search for lower electronic states (105 atoms): 43 s on 16 vCPUs (AMD EPYC).", "HSE06-D3(BJ) single point, with a search for lower electronic states (105 atoms): 13 s on one H200.", "ωB97M-V single point, with a search for lower electronic states (105 atoms): 23 s on one H200.", "rev-vdW-DF2 single points on 3 structures in the DFT code, with a search for lower electronic states (107 atoms): 137 s on 16 vCPUs (AMD EPYC).", "RPBE single points on 3 structures in the DFT code, with a search for lower electronic states (107 atoms): 131 s on 16 vCPUs (AMD EPYC).", "HSE06-D3(BJ) single points on 3 structures in the DFT code, with a search for lower electronic states (107 atoms): 63 s on one H100.", "ωB97M-V single points on 3 structures in the DFT code, with a search for lower electronic states (107 atoms): 112 s on one H100.", "r²SCAN+rVV10 force constants by finite differences in the DFT code, 4 runs (104 to 107 atoms): 651 to 817 s each on 16 vCPUs (AMD EPYC, Intel Xeon).", "r²SCAN+rVV10 force constants by finite differences in the DFT code, 2 runs (2 to 3 atoms): 27 to 59 s each on 8 vCPUs (AMD EPYC)."]}